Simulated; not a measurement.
{"formula": "KBe2AsH2", "space_group": "Cmcm", "property": "band gap", "method": {"name": "HSE06, without phonons or spin–orbit coupling, but for the values that name the coupling", "program": "dft", "known_error": "In our tests on 150 semiconductors to which it gave 1 to 4 eV, HSE06 missed the measured gap by 0.3 eV on average, and was up to about 1 eV too narrow in ionic ones."}, "notes": ["Coordinates of k are in the reciprocal axes of the conventional cell."], "values": {"band_gap_eV": 3.12, "gap_type": "indirect", "valence_top_at": "Γ", "conduction_bottom_at": "zone-boundary point k = (0, 1, 0)", "least_direct_gap_eV": 3.4, "least_direct_gap_at": "zone-boundary point k = (0, 1, 0)", "band_gap_with_spin_orbit_eV": 3.1}, "structure": {"cell": {"a": 6.992, "b": 12.375, "c": 4.384}, "sites": [["K", "4c", 0, 0.1727, 0.25], ["Be", "8e", 0.3323, 0, 0], ["As", "4c", 0, 0.6289, 0.25], ["H", "8g", 0.2052, 0.9565, 0.25]], "relaxed_in": "r²SCAN", "starting_structure": "a calculated one from the Alexandria database"}, "ground_state": {"method": "r²SCAN", "program": "dft", "energy_above_hull_meV_per_atom": 0, "band_gap_eV": 2.77, "magnetic_order": "none"}, "notes_on_the_results": {"notes": ["The gap with spin–orbit coupling is HSE06's, less the 0.02 eV that the coupling takes from the gap in r²SCAN on this structure."]}, "run_times": {"this_property": ["HSE06 single point with band energies (12 atoms, 48 k-points, bands at 3 k-points): 9 s on 16 vCPUs (AMD EPYC).", "r²SCAN+SOC single point with band energies (12 atoms, 48 k-points, with a search for the band edges over many further k-points): 7 s on 16 vCPUs (AMD EPYC).", "Together these used 4.3 vCPU-minutes.", "Of these, the runs added for a study of the band edges with spin–orbit coupling (methods run: r²SCAN+SOC) used 1.9 vCPU-minutes.", "A calculation may also rest on runs that weren't added for it."]}}